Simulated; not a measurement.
{"formula": "TlCeIn2Br6", "space_group": "R3", "property": "refractive index and optical absorption", "method": {"name": "r²SCAN+U by independent particles, moved to HSE06's gap, without excitons, local fields, phonons or spin–orbit coupling", "program": "dft", "known_error": "We have no test on magnets, and in our tests on 54 other crystals with direct gaps over 1.2 eV, it missed the refractive index measured below the gap by 3% on average."}, "notes": ["In a magnet one shift for all transitions is crude, and those within an ion's own shell, which colour many such crystals, are missing. With Tl, spin–orbit coupling could lower the edge by anything from almost nothing to about 1.2 eV, and no value from this spectrum is corrected for that. If p, d or f levels of Tl form a band edge, spin–orbit coupling mixes them, which can brighten a weak or forbidden transition, though not one that parity forbids, and can shrink the spread between polarisations. r²SCAN+U misplaces the f levels of Ce, so the transitions from or to them are unreliable.", "Spin–orbit coupling, which is left out, splits a partly filled f shell, and may change the gap and this spectrum markedly.", "The onsets share the error of HSE06's gap. We have no test on such magnets, and in our tests on 44 magnetic insulators of 3d metals HSE06 missed the measured gap by 0.7 eV on average.", "Coordinates of k are in the reciprocal axes of the conventional cell.", "The remaining notes are on the crystal's structure and ground state.", "In our tests on UO₂, CeO₂ and CeF₃, the gap in r²SCAN+U was about 1 to 3 eV too narrow (against the measured gaps in Chen and Kaltsoyannis, J. Phys. Chem. C 126, 11426, 2022; Lukens et al., Chemical Science, 2023; and Itoh et al., Journal of Luminescence, 2009).", "r²SCAN+U can choose the wrong magnetic order, or give one to a crystal that really has none."], "caution": "The crystal's structure or ground state is in some doubt; see the notes after the results.", "values": {"refractive_index_at_long_wavelengths": 1.87, "electronic_permittivity": 3.48, "refractive_index_at_589_nm": 1.91, "refractive_index_at_589_nm_by_polarisation": {"across c": 1.93, "along c": 1.89}, "birefringence_at_long_wavelengths": 0.029, "birefringence_at_589_nm": 0.033, "abbe_number": 26, "onset_of_direct_absorption_at_1_per_μm_eV": 4.35, "onset_above_band_gap_eV": 0.5, "onset_of_direct_absorption_at_10_per_μm_eV": 5.51, "direct_absorption_at_589_nm_per_μm": 0, "efficiency_of_an_ideal_solar_cell_0.5_μm_thick_by_direct_absorption_percent": 0.0}, "structure": {"cell": {"a": 8.285, "c": 20.172}, "sites": [["Tl", "3a", 0, 0, 0], ["Ce", "3a", 0, 0, 0.4875], ["In", "3a", 0, 0, 0.2775], ["In", "3a", 0, 0, 0.7889], ["Br", "9b", 0.0039, 0.3978, 0.2268], ["Br", "9b", 0.0638, 0.6688, 0.0593]], "relaxed_in": "r²SCAN+U (U = 1 eV on Ce)", "starting_structure": "a calculated one from the Alexandria database"}, "ground_state": {"method": "r²SCAN+U", "program": "dft", "energy_above_hull_meV_per_atom": 50, "magnetic_order": "ferromagnetic", "kind_of_order_is_decided_in_this_method": false}, "notes_on_the_results": {"notes": ["Every transition is moved up by 1.83 eV, which makes the least direct gap 3.96 eV, as in HSE06. The band gap in HSE06 is 3.85 eV, and without a phonon or the flip of a spin nothing is absorbed between the two.", "The transition across r²SCAN+U's least direct gap, at the zone-boundary point k = (0, 0.5, 1), is forbidden or nearly so: its Kane energy 2|p|²/m is under 0.01 eV. The first transition at that point whose mean Kane energy is 1 eV or more lies 1.76 eV higher.", "Direct absorption that is under 1 per μm, but can still matter in a thick piece, begins at the least direct gap of 3.96 eV.", "Some polarisation reaches 1 per μm at 4.33 eV, and at 4.67 eV all of them do, a spread of 0.33 eV. By axis, it is first reached at 4.33 eV across c and 4.57 eV along c. In between, the strongest absorption falls back to 0.32 per μm, at 4.52 eV.", "Up to 11 eV, the mean ε₂, smoothed by 0.1 eV, has peaks of 8.2 at 7.3 eV and 2.6 at 9.8 eV.", "The remaining notes are on the crystal's structure and ground state.", "The magnetic order is undecided, since the lowest states are too close to rank with confidence. The spins lie 8.3 Å or more apart and hardly couple, so they would be paramagnetic at all but the lowest temperatures."]}, "run_times": {"this_property": ["HSE06 single point with band energies (10 atoms, 16 k-points, bands at 2 k-points, spin-polarised): 5.8 min on 16 vCPUs (Intel Xeon).", "r²SCAN+U single point with independent-particle optics, 2 runs (10 atoms, 128 k-points, spin-polarised): 62 s (1 k-point for the optics, 35 empty bands) and 20 min (79 empty bands, k·p interpolation between the k-points) on 16 vCPUs (Intel Xeon).", "Together these used 7.3 vCPU-hours."]}}